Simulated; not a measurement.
{"formula": "Mn2Ge", "space_group": "P6_3/mmc", "property": "dilute substitutional solute", "of": {"solute": "P"}, "method": {"name": "r²SCAN supercell, relaxed in a fixed cell and corrected for its strain", "program": "dft", "known_error": "In pure non-magnetic metals, plain r²SCAN missed 22 measured heats of solution by 0.13 eV on average and up to 0.5, 32 changes of volume by 0.6 Å³ and up to 3.8, with transition metals' the worst, and 18 bindings with a vacancy by 0.07 eV and up to 0.2, and all three heats at saturation were 0.3 to 0.7 eV too high; no compound was checked; no magnet was checked in this functional."}, "notes": ["One atom of P took the place of one of Ge or Mn in an antiferromagnetic supercell of 72 atoms that repeats every 10.2 Å, and the atoms were relaxed in the fixed cell. Each of five unlike sites was calculated.", "An element's sites are numbered in the order in which the structure lists them.", "The remaining notes are on the crystal's structure and ground state.", "A real form can lie above another if it is made at high pressure or temperature. DFT can also misrank two forms, as r²SCAN puts rutile above anatase, and hcp Co above bcc.", "A non-collinear magnetic order, of which none was calculated, may be lower.", "r²SCAN can give a metal moments that are too large, or that the real one lacks, and can choose the wrong order.", "r²SCAN's large moments on Mn made several metals' volumes over 5% too large in our tests."], "caution": "The crystal's structure or ground state is in some doubt; see the notes after the results.", "structure": {"cell": {"a": 4.326, "c": 5.338}, "sites": [["Mn", "2a", 0, 0, 0], ["Mn", "2c", "1/3", "2/3", 0.25], ["Ge", "2d", "1/3", "2/3", 0.75]], "relaxed_in": "r²SCAN", "starting_structure": "a calculated one from the Materials Project"}, "values": {"replaces": "Ge", "heat_of_solution_from_its_element_eV": -0.85, "chemical_potential_of_the_replaced_atom_for_that_heat_from_its_element_eV": -0.36, "heat_of_solution_at_saturation_eV": 0.86, "change_of_volume_Å3_per_solute_atom": -4.9}, "ground_state": {"method": "r²SCAN", "program": "dft", "energy_above_hull_meV_per_atom": 29, "magnetic_order": "antiferromagnetic"}, "notes_on_the_results": {"notes": ["Its heat of solution on Ge is −0.85 eV, counted from black P (space group Cmce; measured enthalpies usually start from red P or else from white P, which lies higher), so dissolving it gives off heat. By these energies the host lies above a mixture of other phases, and so can't grow in equilibrium. The conditions that those would set stand in for its growth, with a chemical potential, counted from the element at 0 K, of −0.36 eV for Ge. The heat would be −0.75 eV on Ge, 1.37 eV on Mn1, 1.58 eV on Mn2 and 1.94 eV on Mn2. At saturation the heat on Ge is 0.86 eV, with chemical potentials, counted from the elements at 0 K, of −1.71 eV for P and −0.36 eV for Ge, in equilibrium with solid Mn₅Ge₃ from the Materials Project, solid Mn₅Ge₂ from the Materials Project and solid Mn₆Ge₂P (structure by analogy). That heat depends on how stable solid Mn₆Ge₂P really is, for which only a predicted structure was used. The higher the heat at saturation, the less dissolves. The host lies 29 meV per atom above its competing phases of other formulas, and is taken as level with them for the chemical potentials, which is a convention: setting them by the host and some of those phases could move a heat by many times that much.", "With the P on Ge, relaxing moves the nearest atoms: 11 Mn by between 0.22 Å inwards and 0.06 Å outwards. The P ends 0.10 Å off the site, and as nearest neighbours has 11 Mn at 2.32 to 3.04 Å. By the cell's stress and the host's bulk modulus, each atom of P would shrink the crystal by 4.9 Å³, or 34% of a mean atom's volume. The P itself has next to no moment. The cell has a net moment of 0.38 μB.", "On Ge the P would change the volume by −4.5 Å³, has next to no moment, and has 11 Mn at 2.35 to 2.92 Å. On Mn1 it would change the volume by +6.0 Å³, ends 0.51 Å off the site, has a moment of 0.14 μB, and has 5 Mn at 2.46 to 2.69 Å and 3 Ge at 2.50 to 2.87 Å. On Mn2 it would change the volume by +5.3 Å³, has a moment of 0.11 μB, and has 5 Ge at 2.42 to 2.75 Å and 6 Mn at 2.57 to 3.22 Å. On Mn2 it would change the volume by +3.1 Å³, has a moment of 0.13 μB, and has 5 Ge at 2.42 to 2.80 Å and 6 Mn at 2.48 to 3.13 Å.", "No site between the atoms was calculated. Each cell was relaxed again after the P had been pushed 0.3 Å off its place, so that no symmetry could hold it. That gained no more than 0.02 eV. A lower form may still have been missed. Zero-point motion and the entropy of vibrations are left out.", "The remaining notes are on the crystal's structure and ground state.", "Another structure of this formula, one built by analogy with a form of Ni₂Ge, in space group Pnma, lies 15 meV per atom below the crystal.", "In its magnetic order, a distortion strains the crystal by up to 0.6% and shifts atoms by up to 0.03 Å, which is averaged out in the structure that is given."]}, "run_times": {"this_property": ["Choice of a supercell: 2 s on 16 vCPUs (AMD EPYC).", "r²SCAN single point (12 atoms, 1,080 k-points, spin-polarised): 52 s on 16 vCPUs (AMD EPYC).", "r²SCAN single point, 6 runs (spin-polarised): from 46 s (12 atoms, 1,080 k-points) to 9.5 min (72 atoms, 180 k-points) on 16 vCPUs (AMD EPYC), summing to 35 min.", "r²SCAN single point (72 atoms, 180 k-points, spin-polarised): 9.2 min on 32 vCPUs (Intel Xeon).", "r²SCAN relaxation in a fixed cell, 15 runs (72 atoms, 18 k-points, spin-polarised): from 2.0 min (4 steps) to 6.0 min (10 steps) on 16 vCPUs (AMD EPYC), summing to 58 min.", "Together these used 30 vCPU-hours.", "Its runs, timed or not, include those on the perfect crystal, but not any shared ones behind its elements' energies and its competing phases."]}}